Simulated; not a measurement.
{"formula": "RbYHgCl6", "space_group": "P-31c", "property": "orbital make-up of the electronic states", "method": {"name": "r²SCAN+rVV10, with Löwdin's projections of the states", "program": "our DFT code", "known_error": "In our tests on 61 crystals, our DFT code and VASP agreed within 0.05 eV on a centre and 1 point on a share nine times in ten, but another choice of orbitals often changes a share by 10 to 60% of itself, and typically moves a centre by 0.1 eV, or by 0.3 for an early metal's d and 0.7 for a metal's p."}, "notes": ["Our DFT code projects the states on free atoms' orbitals, made orthogonal by Löwdin's method, and our own script averages over energy, so counts and shares are approximate.", "A shell's centre is the mean energy of the middle 80% of its filled states, over all its element's atoms, and its marks are the means around their 10% and 90% points. Its count includes its share of the bonds, so a formally empty shell has one too.", "Energies are from the valence-band top, and states are counted down to −17 eV. A shell may have gaps between its marks, so its centre is a mean and needn't be a level. Weight in a distant band can pull a mark far out, and the centre too.", "The shares of the highest filled and the lowest empty state are means over any states that are degenerate with them. Those within 0.3 eV can differ, since a flatter band nearby can outweigh that state.", "The d shell of Y is wide enough to take in part of the neighbours' states, so its weight in the filled states can be too high.", "These states are calculated without spin–orbit coupling, which would split Hg 5d and Rb 4p.", "The remaining notes are on the crystal's structure and ground state.", "The gap of a halide in r²SCAN+rVV10 is typically 25 to 35% too narrow, by our tests."], "caution": "Some of these results are doubtful; see the notes after them.", "structure": {"cell": {"a": 6.921, "c": 13.832}, "sites": [["Rb", "2b", 0, 0, 0], ["Y", "2c", "1/3", "2/3", 0.25], ["Hg", "2d", "2/3", "1/3", 0.25], ["Cl", "12i", 0.0039, 0.3787, 0.1387]], "relaxed_in": "r²SCAN+rVV10", "starting_structure": "a calculated one from the Alexandria database"}, "values": {"filled_shells": {"Rb 4p": {"electrons_per_atom": 6.0, "centre_eV": -8.42, "lower_mark_eV": -8.4, "upper_mark_eV": -8.4}, "Y 4d": {"electrons_per_atom": 1.6, "centre_eV": null, "lower_mark_eV": null, "upper_mark_eV": -1.1}, "Hg 5d": {"electrons_per_atom": 10.0, "centre_eV": -4.87, "lower_mark_eV": -5.1, "upper_mark_eV": -3.0}, "Cl 3p": {"electrons_per_atom": 5.6, "centre_eV": -1.36, "lower_mark_eV": -2.8, "upper_mark_eV": -0.4}}, "shares_within_0.3_eV_of_the_valence_band_top_percent": {"Cl 3p": 86, "Hg 5d": 12, "the rest": 1}, "shares_within_0.3_eV_of_the_conduction_band_bottom_percent": {"Cl 3p": 25, "Y 4d": 11, "the rest": 64}, "shares_of_the_highest_filled_state_percent": {"Cl 3p": 87, "Hg 5d": 12, "the rest": 1}, "shares_of_the_lowest_empty_state_percent": {"Cl 3p": 21, "Y 4d": 10, "the rest": 70}}, "ground_state": {"method": "r²SCAN+rVV10", "program": "our DFT code", "energy_above_hull_meV_per_atom": 51, "magnetic_order": "none"}, "notes_on_the_results": {"notes": ["Part of Y 4d lies far down, among the s bands, which pull its lower mark down to −13.7 eV, and can pull its centre too, which comes out at −3.56 eV, so neither is given as a value.", "The highest energy at which Rb 4p holds most of the states is −8.35 eV, and the next band begins 3.20 eV above that.", "The rest of the states lies in shells that aren't named, such as most elements' outer s, or in no orbital, as between the atoms. At the conduction-band bottom it is so large that the named shells are a poor description. Most metals' empty p shells aren't projected on, so their neighbours' counts and shares take in part of that weight."]}, "run_times": {"this_property": ["Our DFT code, r²SCAN+rVV10 single point with density of states (18 atoms, 75 k-points, 400-point k-mesh for the density of states): 23 s on 16 vCPUs (AMD EPYC)."]}}